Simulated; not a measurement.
{"material": "amorphous Hf₇₀Y₂₂Sr₈ oxide", "nominal_atomic_percent": {"Hf": 24.91, "O": 64.41, "Sr": 2.85, "Y": 7.83}, "how_its_cells_were_made": "The learned potential PET-MAD-S 1.6 cooled 6 melts of about 101 atoms (starting temperature 4100 to 4500 K) at 90 to 99 K/ps, with its pressure corrected to DFT's, to 45% of their starting temperature, and then to 300 K in a few ps. VASP, in r²SCAN+rVV10 without spin, then relaxed each glass's atoms and volume at 0 K. Springs kept the hot anions from pairing. So fast a quench leaves more disorder than a real glass has, and the composition may really crystallise or unmix.", "cell": "Number 6 of 6. One cell's values scatter about the glass's.", "atoms_in_the_cell": {"Hf": 25, "O": 65, "Sr": 3, "Y": 8}, "structure": {"method": "A learned potential's quench, last relaxed in r²SCAN+rVV10 by our DFT code.", "cubic_cell_side_angstrom": 10.953, "positions_angstrom": {"Hf": [[8.29, 10.9, 7.04], [3.3, 6.52, 3.1], [3.36, 10.15, 7.49], [8.88, 5.87, 2.01], [9.65, 9.64, 3.65], [0.55, 2.33, 10.76], [6.41, 2.92, 8.52], [3.75, 4.89, 6.04], [1.88, 10.89, 1.82], [5.83, 10.18, 9.32], [3.13, 4.93, 0.16], [5.41, 7.92, 6.04], [7.62, 2.75, 0.31], [0.4, 5.01, 4.64], [0.99, 10.09, 9.63], [3.81, 10.35, 4.22], [0.85, 4.98, 7.93], [10.02, 2.51, 2.62], [3.18, 7.11, 8.57], [7.43, 0.72, 3.51], [4.41, 1.46, 0.16], [5.42, 1.97, 5.6], [6.54, 6.47, 9.91], [9.53, 3.08, 8.0], [8.98, 7.39, 6.89]], "O": [[4.49, 6.45, 4.81], [1.98, 5.74, 9.49], [1.98, 9.43, 0.32], [3.04, 9.27, 2.66], [7.27, 7.33, 5.73], [4.7, 6.44, 7.41], [9.64, 0.9, 3.83], [2.21, 0.99, 10.58], [4.86, 3.34, 7.21], [7.12, 2.64, 4.34], [5.44, 0.68, 3.98], [9.44, 9.2, 7.1], [3.19, 9.03, 5.76], [1.78, 8.72, 8.06], [9.87, 4.57, 3.32], [10.15, 6.62, 5.35], [2.19, 6.28, 6.82], [10.09, 4.7, 9.08], [3.87, 3.27, 10.05], [4.27, 0.59, 8.76], [0.48, 2.92, 4.22], [6.64, 4.36, 9.95], [4.43, 6.41, 10.15], [7.94, 6.81, 8.53], [6.24, 8.43, 10.3], [7.8, 9.92, 2.51], [10.62, 8.7, 10.32], [5.41, 9.04, 4.4], [10.54, 4.25, 6.4], [1.33, 7.06, 3.71], [10.64, 0.52, 10.14], [2.05, 0.44, 3.93], [4.62, 3.58, 4.66], [7.76, 10.37, 8.9], [6.71, 1.33, 7.04], [0.64, 1.59, 1.83], [5.5, 9.48, 7.31], [10.74, 6.83, 7.83], [3.55, 1.03, 1.92], [7.94, 6.62, 0.35], [5.01, 7.35, 2.17], [9.81, 3.05, 0.64], [9.27, 7.77, 2.88], [3.84, 0.74, 6.03], [7.24, 5.89, 3.36], [9.73, 1.31, 6.92], [8.0, 10.42, 5.07], [6.25, 1.5, 10.03], [10.93, 9.92, 2.17], [2.54, 6.77, 1.16], [2.41, 4.94, 4.37], [1.66, 0.32, 7.72], [8.26, 1.46, 1.78], [2.26, 3.78, 6.86], [3.95, 4.81, 2.06], [1.69, 3.76, 0.73], [5.73, 2.56, 1.32], [8.41, 2.33, 9.39], [7.77, 4.22, 1.61], [0.08, 9.78, 5.06], [0.77, 2.93, 8.79], [5.02, 10.49, 0.25], [7.8, 3.83, 7.34], [10.54, 6.15, 0.94], [3.9, 8.93, 9.18]], "Sr": [[8.14, 4.76, 5.25], [8.81, 10.23, 0.18], [2.63, 2.88, 3.07]], "Y": [[9.82, 6.68, 9.91], [2.86, 2.23, 8.28], [6.8, 8.0, 3.14], [4.12, 8.5, 0.56], [0.68, 7.86, 1.61], [1.02, 8.05, 5.99], [5.93, 4.14, 2.82], [0.49, 0.97, 5.43]]}}, "density": {"method": "The volume that VASP's r²SCAN+rVV10 gave after the learned potential's quench.", "known_error": "It was 4% from the measured density (root mean square) in 45 oxide glasses and dense films.", "g_per_cm3": 8.18}, "thermal_conductivity": {"method": "Calculated by the harmonic theory of Allen and Feldman, in r²SCAN+rVV10 without spin, by our plane-wave PAW DFT code. That relaxed the cell's atoms again at its volume, to 0.003 eV/Å, and found its force constants by perturbation theory, at 500 eV and Γ. They were interpolated to 4×4×4 wavevectors, with the long-ranged forces of the Born charges. A mode's diffusivity sums its couplings to the others by the heat flux, and we gave that sum's delta function a Gaussian's standard deviation of 1 meV, which is four spacings of the lower half of the modes. The modes have Bose–Einstein statistics, and the structure is frozen at every temperature. Anharmonicity, the long free paths of sound waves, any electrons' heat and a film's interfaces are left out.", "known_error": "It usually reads low, and it failed its check on films. For about 55 bulk oxide glasses at room temperature, it gave a median 0.8 of the measured value, and 0.65 to 1.1 for eight in ten. About a quarter of those were measured as diffusivities, which we multiplied by our own heat capacities. For 19 oxide and nitride films the median was 0.8 too, but that range was 0.5 to 1.6, and it predicted the changes between one laboratory's films no better than assuming none. In–Zn and In–Ga–Zn oxides read 0.45 to 0.75, and no oxide of Hf or Zr could be checked. Other temperatures are nearly unchecked, and the cold values can be much lower still, as Si₃N₄'s was at 100 K.", "at_300_k_w_per_m_k": 0.81, "along_x_y_and_z_at_300_k_w_per_m_k": [0.754, 0.841, 0.834], "by_temperature_w_per_m_k": {"100 K": 0.412, "150 K": 0.564, "200 K": 0.675, "250 K": 0.754, "300 K": 0.81, "400 K": 0.878, "500 K": 0.915, "600 K": 0.937}}, "dielectric_response": {"method": "Perturbation theory in r²SCAN+rVV10 by our DFT code, on a shifted 2×2×2 mesh, with the ions' part from the harmonic modes at Γ. One soft mode can dominate that part in a cell.", "known_error": "These weren't themselves checked against measurements. In 356 oxide cells both constants were a median 2% above those of a method in VASP, whose static constant erred by about 25% against measured oxides. That one was 1.6 to 1.8 times too high for five of nine films with much La or Zr, and only 0.4 to 0.6 of the four highest measured constants, those of Nb₂O₅, SrTa₂O₆, LaLuO₃ and a bismuth borate.", "electronic_dielectric_constant": 4.2, "static_dielectric_constant": 21.0, "mean_born_charges_e": {"Hf": 4.89, "O": -2.48, "Sr": 2.59, "Y": 3.86}}, "run_times": ["r²SCAN+rVV10 relaxation, perturbation theory with a field and Allen–Feldman sums in our DFT code (101 atoms): 799 s on 16 vCPUs (AMD EPYC)."]}